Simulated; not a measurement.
{"formula": "Y5Ge6", "space_group": "Cmmm", "property": "orbital make-up of the electronic states", "method": {"name": "r²SCAN, with Löwdin's projections of the states", "program": "our DFT code", "known_error": "In our tests on 61 crystals, our DFT code and VASP agreed within 0.05 eV on a centre and 1 point on a share nine times in ten, but another choice of orbitals often changes a share by 10 to 60% of itself, and typically moves a centre by 0.1 eV, or by 0.3 for an early metal's d and 0.7 for a metal's p."}, "notes": ["Our DFT code projects the states on free atoms' orbitals, made orthogonal by Löwdin's method, and our own script averages over energy, so counts and shares are approximate.", "A shell's centre is the mean energy of the middle 80% of its filled states, over all its element's atoms, and its marks are the means around their 10% and 90% points. Its count includes its share of the bonds, so a formally empty shell has one too.", "Energies are from the Fermi level, and states are counted down to −17 eV. A shell may have gaps between its marks, so its centre is a mean and needn't be a level. Weight in a distant band can pull a mark far out, and the centre too.", "Densities of states are of both spins, and are converged to about 5%, except beside narrow peaks and in dips. Those at the Fermi level are averaged over about 0.1 eV, so beside a steep edge they take in its tail.", "The rest of the states lies in shells that aren't named, such as most elements' outer s, or in no orbital, as between the atoms. Most metals' empty p shells aren't projected on, so their neighbours' counts and shares take in part of that weight.", "The d shell of Y is wide enough to take in part of the neighbours' states, so its weight in the filled states and at the Fermi level can be too high."], "structure": {"cell": {"a": 3.971, "b": 29.012, "c": 4.262}, "sites": [["Y", "2a", 0, 0, 0], ["Y", "4i", 0, 0.3856, 0], ["Y", "4j", 0, 0.1992, 0.5], ["Ge", "4i", 0, 0.2813, 0], ["Ge", "4j", 0, 0.0996, 0.5], ["Ge", "4j", 0, 0.4581, 0.5]], "relaxed_in": "r²SCAN", "starting_structure": "a calculated one from the Alexandria database"}, "values": {"filled_shells": {"Y 4d": {"electrons_per_atom": 2.2, "centre_eV": -2.27, "lower_mark_eV": -7.6, "upper_mark_eV": -0.4}, "Ge 4s": {"electrons_per_atom": 1.3, "centre_eV": -9.01, "lower_mark_eV": -11.3, "upper_mark_eV": -5.1}, "Ge 4p": {"electrons_per_atom": 2.9, "centre_eV": -3.12, "lower_mark_eV": -7.0, "upper_mark_eV": -1.1}}, "states_at_the_fermi_level_per_eV_per_atom": 0.38, "mean_states_per_eV_per_atom_in_ranges_from_the_fermi_level": {"−1.5 to 0 eV": 0.44, "−0.3 to 0 eV": 0.41, "0 to 0.3 eV": 0.39, "0 to 1.5 eV": 0.45}, "shares_at_the_fermi_level_percent": {"Y 4d": 61, "Ge 4p": 31, "Ge 4s": 4, "the rest": 5}, "states_at_the_fermi_level_per_eV_per_atom_of_its_element": {"Y 4d": 0.51, "Ge 4s": 0.027, "Ge 4p": 0.21}}, "ground_state": {"method": "r²SCAN", "program": "our DFT code", "energy_above_hull_meV_per_atom": 45, "magnetic_order": "none"}, "notes_on_the_results": {"notes": ["Within 1.5 eV of the Fermi level the density of states, per eV and atom and averaged over about 0.1 eV, is highest (0.61) at −0.60 eV. Within 1.5 eV of the Fermi level it is lowest (0.25) at the lower end of that range."]}, "run_times": {"this_property": ["Our DFT code, r²SCAN single point with density of states (11 atoms, 648 k-points, 4,624-point k-mesh for the density of states): 76 s on 16 vCPUs (AMD EPYC)."]}}